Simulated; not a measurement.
{"formula": "NaMgF3", "space_group": "Pnma", "property": "relaxed structure and ground state", "method": {"name": "LDA", "program": "dft", "in_general": "The crystal is relaxed with density functional theory in a plane-wave PAW code, using LDA, the local density approximation, with spin. DFT starts from a learned potential's guess (PET-MAD or PET-OMat) where that lies near the starting structure, and from the starting structure too where the guess goes far. A few collinear magnetic orders are tried wherever a moment survives, and the relaxation keeps the starting symmetry unless such an order lowers it. All this is at 0 K, for perfectly ordered crystals, without zero-point energy, spin–orbit coupling, a Hubbard U or long-range dispersion forces.", "caveats": ["Its PAW files were made for PBE, and in tests two programs' LDA formation energies typically differed by 0.01 eV per atom, and by 0.02 in oxides."]}, "structure": {"cell": {"a": 5.403, "b": 7.497, "c": 5.23}, "sites": [["Na", "4c", 0.0539, 0.25, 0.485], ["Mg", "4a", 0, 0, 0], ["F", "4c", 0.4666, 0.25, 0.599], ["F", "8d", 0.2032, 0.5519, 0.7]], "relaxed_in": "LDA", "starting_structure": "a measured one from the Crystallography Open Database", "before_relaxation": {"space_group": "Pnma", "cell": {"a": 5.489, "b": 7.669, "c": 5.362}, "sites": [["Na", "4c", 0.044, 0.25, 0.4906], ["Mg", "4a", 0, 0, 0], ["F", "4c", 0.4727, 0.25, 0.5863], ["F", "8d", 0.2041, 0.547, 0.703]]}}, "values": {"volume_Å3_per_atom": 10.59, "density_g_per_cm3": 3.27, "formation_energy_eV_per_atom": -3.457, "band_gap_eV": 7.14, "least_direct_gap_eV": 7.16, "magnetic_order": "none"}, "measured": ["Measured at 300 K: a = 5.489 Å, b = 7.669 Å and c = 5.362 Å (Mitchell et al., Physics and Chemistry of Minerals, 2007; COD 9010943). The relaxed volume is 6.1% smaller. In the measured cell, the relaxed fractional coordinates put every atom within 0.08 Å of its measured place."], "notes_on_the_results": {"notes": ["Relaxed NaMgF₃: space group Pnma, 20 atoms in the primitive cell, 10.59 Å³ per atom, 3.27 g/cm³", "Neighbours: Na has 8 F at 2.23 to 2.65 Å [1 more F at 3.09 Å]. Mg has 6 F at 1.95 Å [MgF₆ octahedron]. F1 has 2 Mg at 1.95 Å (147° apart) and 2 Na at 2.23 and 2.31 Å. F2 has 2 Mg at 1.95 Å (148° apart) and 3 Na (1 at 2.25, 1 at 2.48 and 1 at 2.65 Å). The shortest Na–Mg distance is 3.05 Å, Na–Na 3.65 Å and Mg–Mg 3.75 Å.", "Formation energy: −3.457 eV per atom, from bcc Na (space group Im-3m), hcp Mg (space group P6_3/mmc) and F₂ molecules.", "Magnetism: no moments survive from a start with parallel spins.", "Band gap (LDA): 7.14 eV, indirect, from a point near k = (0, 0.33, 0) to Γ. At their nearest, the two edges' k-points lie 0.28 Å⁻¹ apart. The least direct gap is 7.16 eV, at Γ. Here k is in the reciprocal axes of the conventional cell."]}, "run_times": {"this_calculation": ["The learned potential PET-MAD, first guess at the structure, which DFT may not use (20 atoms): 10 s on 4 vCPUs (AMD EPYC).", "LDA single point, 2 runs (20 atoms): 8 s (200 k-points) and 9 s (54 k-points, spin-polarised) on 4 vCPUs (AMD EPYC).", "LDA relaxation (20 atoms, 54 k-points, 6 steps): 17 s on 4 vCPUs (AMD EPYC).", "LDA single point with band energies, 3 runs (20 atoms, 54 k-points): from 4 s (bands at 7 k-points) to 12 s (bands at 72 k-points) on 4 vCPUs (AMD EPYC), summing to 21 s.", "Together these used 4.3 vCPU-minutes."]}}